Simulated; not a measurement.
{"formula": "YAgOS", "space_group": "R-3m", "property": "spin–orbit splittings at the band edges", "method": {"name": "r²SCAN with spin–orbit coupling", "program": "dft", "known_error": "In our tests on 11 semiconductors with no atom heavier than tellurium, r²SCAN's split-off energies were typically 5% under the measured ones (in Carrier and Wei, arXiv:cond-mat/0403409), while its gaps are usually too narrow, and its spin splittings have had only one test against measurement (Sakano et al., arXiv:1205.3005)."}, "notes": ["The bands, and so the gap, were made self-consistent with spin–orbit coupling, with no atom moved.", "The crystal has an inversion, which with time reversal keeps every level twofold, so no band's spins are split.", "The remaining notes are on the crystal's structure and ground state.", "r²SCAN puts Cu's and Ag's filled d levels too high, so such a compound's gap is typically 0.6 to 1.1 eV too narrow, and can close."], "values": {"r²SCAN_gap_without_the_coupling_eV": 1.4, "r²SCAN_gap_with_the_coupling_eV": 1.37, "valence_top_at": "Γ", "conduction_bottom_at": "Γ", "valence_spin_splitting_meV": 0, "valence_spin_splitting_coefficient_α_eV_Å": 0, "conduction_spin_splitting_meV": 0, "conduction_spin_splitting_coefficient_α_eV_Å": 0}, "structure": {"cell": {"a": 3.907, "c": 31.575}, "sites": [["Ag", "6c", 0, 0, 0.1931], ["Y", "6c", 0, 0, 0.3775], ["O", "6c", 0, 0, 0.3067], ["S", "6c", 0, 0, 0.1013]], "relaxed_in": "r²SCAN", "starting_structure": "a calculated one from the Alexandria database"}, "ground_state": {"method": "r²SCAN", "program": "dft", "energy_above_hull_meV_per_atom": 69, "magnetic_order": "none"}, "notes_on_the_results": {"notes": ["Without the coupling, neither edge is a threefold level that lies clear of the other bands, so no split-off energy is given."]}, "run_times": {"this_property": ["r²SCAN+SOC single point with band energies (8 atoms, 100 k-points, with a search for the band edges over many further k-points): 9 s on 16 vCPUs (Intel Xeon)."]}}